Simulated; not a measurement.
{"formula": "CaLaMg2In2", "space_group": "P-3m1", "property": "relaxed structure and formation energy", "method": {"name": "r²SCAN", "program": "dft", "known_error": "On alloys and other crystals with few anions or none in our tests, it missed measured formation enthalpies by 0.05 eV per atom and volumes by 1.5% on average. Its competing phases and elements may have used one too. Put on one zero, their energies agreed within 0.13 meV per atom in nine of ten, but about one magnetic run in fifty ended in another state."}, "notes": ["A learned potential took the relaxation's first steps, and DFT finished it. No distortion of lower symmetry was looked for, except any that an order of spins or orbitals brings, so the crystal may be unstable against one.", "The hull is built from a list of measured and predicted phases of these elements, in the same method. Most of those were relaxed by a learned potential and then loosely by DFT, which in a few left the potential's cell as it was.", "The states at the Fermi level are averaged over about 0.1 eV.", "Our list of phases has no other structure of this formula, so none was compared."], "structure": {"cell": {"a": 5.047, "c": 7.576}, "sites": [["Ca", "1a", 0, 0, 0], ["La", "1b", 0, 0, 0.5], ["Mg", "2d", "1/3", "2/3", 0.2504], ["In", "2d", "1/3", "2/3", 0.7381]], "relaxed_in": "r²SCAN", "before_relaxation": {"source": "a calculated one from the Alexandria database", "space_group": "P-3m1", "cell": {"a": 5.088, "c": 7.461}, "sites": [["Ca", "1a", 0, 0, 0], ["La", "1b", 0, 0, 0.5], ["Mg", "2d", "1/3", "2/3", 0.2543], ["In", "2d", "1/3", "2/3", 0.7362]]}}, "values": {"formation_energy_eV_per_atom": -0.472, "energy_above_hull_meV_per_atom": 8, "cohesive_energy_eV_per_atom": 2.84, "band_gap_eV": 0.0, "states_at_fermi_level_per_eV_per_atom": 0.46, "unenhanced_sommerfeld_coefficient_mJ_per_K2_per_mol_of_atoms": 1.09, "density_g_per_cm3": 4.54, "volume_Å3_per_atom": 27.85, "magnetic_order": "none", "dimensions_of_bonding": 3, "is_polar": false, "nearest_neighbours_Å": {"Mg–In": 2.92, "La–In": 3.43, "Ca–Mg": 3.48}, "neighbours": {"Ca": "6 Mg at 3.48 Å, 6 In at 3.53 Å and 2 La at 3.79 Å", "La": "6 In at 3.43 Å, 6 Mg at 3.47 Å and 2 Ca at 3.79 Å", "Mg": "4 In (3 at 2.92 and 1 at 3.69 Å), 3 La at 3.47 Å and 3 Ca at 3.48 Å", "In": "4 Mg (3 at 2.92 and 1 at 3.69 Å), 3 La at 3.43 Å and 3 Ca at 3.53 Å"}, "lowest_mixture_of_other_formulas": [{"formula": "CaMgIn", "space_group": "P-62m", "share_of_atoms": 0.5, "formation_energy_eV_per_atom": -0.419, "structure_is_from": "OQMD"}, {"formula": "LaMgIn", "space_group": "P-62m", "share_of_atoms": 0.5, "formation_energy_eV_per_atom": -0.542, "structure_is_by_analogy": true}], "energy_above_that_mixture_meV_per_atom": 8}, "notes_on_the_results": {"notes": ["The formation energy is relative to fcc Ca, double hcp La, hcp Mg and tetragonal In.", "No lower state came from starting with parallel or opposed spins."]}, "run_times": {"relaxation_and_ground_state": ["The learned potential PET-MAD, first guess at the structure, which DFT may not use (6 atoms): 13 s on 4 vCPUs (AMD EPYC).", "r²SCAN single point, 7 runs: from 8 s (6 atoms, 240 k-points, light settings) to 18 s (12 atoms, 144 k-points, spin-polarised, light settings) on 4 vCPUs (AMD EPYC), summing to 78 s.", "r²SCAN single point, 2 runs (12 atoms, spin-polarised, light settings): 9 s (120 k-points) and 11 s (144 k-points) on 16 vCPUs (AMD EPYC).", "r²SCAN relaxation (6 atoms, 288 k-points, 5 steps): 16 s on 4 vCPUs (AMD EPYC).", "r²SCAN single point with band energies (6 atoms, 288 k-points, bands at 192 k-points): 20 s on 4 vCPUs (AMD EPYC).", "Together these used 14 vCPU-minutes."]}}